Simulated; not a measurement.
{"formula": "LiMoBr6", "space_group": "C2/m", "property": "electric field gradients and quadrupole couplings", "method": {"name": "r²SCAN+U+rVV10 (U = 2.7 eV on Mo)", "program": "dft", "known_error": "In our tests on 74 crystals, none a known magnet or with a U, 83 quadrupole couplings lay typically 10% from the measured ones, but small ones can be far off, and in four salts with nearly degenerate d orbitals Fe's Mössbauer splittings were mostly 1.6 to 3 times too large."}, "notes": ["The gradients are for atoms at rest. Vzz is the tensor's principal value of largest size. A coupling is the size of eQVzz/h, for the isotope's tabulated quadrupole moment Q (Stone, IAEA, INDC(NDS)-0833, 2021). A site's number counts its element's sites in the structure's order.", "The gradients are those of the magnetic state, whose order, uneven filling of the orbitals or slight distortion can give a site a gradient or an asymmetry that the structure's symmetry forbids. Where it makes a site's atoms differ, the largest is given. An NQR line leaves out the hyperfine field of that order, which would split it.", "The remaining notes are on the crystal's structure and ground state.", "r²SCAN+U+rVV10 can choose the wrong magnetic order, or give one to a crystal that really has none."], "caution": "The crystal's structure or ground state is in some doubt; see the notes after the results.", "values": {"sites": {"Li": {"Vzz_1e21_V_per_m2": 0.163, "asymmetry": 0.05, "isotope": "7Li", "quadrupole_coupling_size_MHz": 0.158, "highest_NQR_line_MHz": 0.079}, "Mo": {"Vzz_1e21_V_per_m2": 10.2, "asymmetry": 0.06, "isotope": "95Mo", "quadrupole_coupling_size_MHz": 5.4, "highest_NQR_line_MHz": 1.62}, "Br1": {"Vzz_1e21_V_per_m2": 22.3, "asymmetry": 0.15, "Vzz_axis": "towards a neighbouring Mo", "isotope": "79Br", "quadrupole_coupling_size_MHz": 166, "highest_NQR_line_MHz": 83.5}, "Br2": {"Vzz_1e21_V_per_m2": 25.2, "asymmetry": 0.23, "Vzz_axis": "towards a neighbouring Mo", "isotope": "79Br", "quadrupole_coupling_size_MHz": 188, "highest_NQR_line_MHz": 95.0}}}, "structure": {"cell": {"a": 6.573, "b": 11.08, "c": 6.498, "beta": 111.34}, "sites": [["Li", "2a", 0, 0, 0], ["Mo", "2d", 0, 0.5, 0.5], ["Br", "4i", 0.2686, 0, 0.7258], ["Br", "8j", 0.2402, 0.3388, 0.7469]], "relaxed_in": "r²SCAN+U+rVV10 (U = 2.7 eV on Mo)", "starting_structure": "a calculated one from the Alexandria database"}, "ground_state": {"method": "r²SCAN+U+rVV10", "program": "dft", "energy_above_hull_meV_per_atom": 126, "magnetic_order": "ferromagnetic"}, "notes_on_the_results": {"notes": ["By Löwdin's projections, Br1's p orbital along the axis of Vzz holds 1.64 electrons, and the two across it 1.79 each on average; Br2's p orbital along the axis of Vzz holds 1.63 electrons, and the two across it 1.86 each on average. These counts move charge from anions to cations, so they compare only between sites with like neighbours, and to about 0.03 electron. In our tests such counts followed large changes of a gradient, but not always those of about 10%.", "The remaining notes are on the crystal's structure and ground state.", "The electrons with a U may settle in several states, and this is the lowest that a search found in this cell.", "The gap in r²SCAN+U+rVV10 may be too narrow, but a U on Mo or W can also open a gap in a crystal that is really a metal."]}, "run_times": {"this_property": ["r²SCAN+U+rVV10 single point with electric field gradients (8 atoms, 192 k-points, spin-polarised): 23 s on 16 vCPUs (Intel Xeon).", "r²SCAN+U+rVV10 single point (8 atoms, 192 k-points, spin-polarised): 12 s on 16 vCPUs (AMD EPYC).", "Together these used 9.3 vCPU-minutes."]}}